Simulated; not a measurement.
{"formula": "C13H8AuN3S2", "space_group": "C2", "property": "band gap", "method": {"name": "HSE06, without phonons or spin–orbit coupling, but for the values that name the coupling", "program": "dft", "known_error": ""}, "notes": ["The change that spin–orbit coupling makes to the gap is from HSE06 made self-consistent with it.", "Coordinates of k are in the reciprocal axes of the conventional cell."], "values": {"band_gap_eV": 3.09, "gap_type": "indirect", "valence_top_at": "zone-boundary point k = (0.5, 0.5, 0)", "conduction_bottom_at": "zone-boundary point k = (1, 0, 0)", "least_direct_gap_eV": 3.12, "least_direct_gap_at": "zone-boundary point k = (0.5, 0.5, −0.5)", "band_gap_with_spin_orbit_eV": 3.11, "gap_type_with_spin_orbit": "indirect, but nearly direct", "least_direct_gap_with_spin_orbit_eV": 3.14}, "structure": {"cell": {"a": 25.429, "b": 5.791, "c": 9.162, "beta": 108.36}, "sites": [["Au", "4c", 0.1277, -0.0055, 0.1692], ["C", "4c", 0.0486, 0.1774, 0.6937], ["C", "4c", 0.0625, 0.1666, 0.8521], ["C", "4c", 0.0607, 0.4454, 0.2178], ["C", "4c", 0.0695, 1.0107, 0.6178], ["C", "4c", 0.1031, 0.8366, 0.7011], ["C", "4c", 0.1164, 0.8342, 0.8606], ["C", "4c", 0.1532, 0.6716, 0.9644], ["C", "4c", 0.1697, 0.2357, 0.4935], ["C", "4c", 0.1678, 0.7184, 0.1232], ["C", "4c", 0.1747, 0.4767, 0.9136], ["C", "4c", 0.2044, 0.5742, 0.2278], ["C", "4c", 0.2106, 0.3313, 0.019], ["C", "4c", 0.2258, 0.3802, 0.1756], ["N", "4c", 0.0808, 0.2727, 0.1933], ["N", "4c", 0.0957, 1.0002, 0.9317], ["N", "4c", 0.1681, 0.4153, 0.5493], ["H", "4c", 0.0225, 0.3182, 0.6343], ["H", "4c", 0.0481, 0.2928, 0.9178], ["H", "4c", 0.0601, 1.0153, 0.494], ["H", "4c", 0.12, 0.7063, 0.6434], ["H", "4c", 0.1638, 0.44, 0.7916], ["H", "4c", 0.2163, 0.606, 0.3504], ["H", "4c", 0.2269, 0.1797, 0.9789], ["H", "4c", 0.2541, 0.2664, 0.2582], ["S", "4c", 0.0308, 0.6777, 0.2463], ["S", "4c", 0.1758, 0.971, 0.4301]], "relaxed_in": "r²SCAN+rVV10", "starting_structure": "a measured one from the Crystallography Open Database"}, "ground_state": {"method": "r²SCAN+rVV10", "program": "dft", "energy_above_hull_meV_per_atom": 286, "band_gap_eV": 2.26, "band_gap_with_spin_orbit_eV": 2.29, "magnetic_order": "none"}, "notes_on_the_results": {"notes": ["The remaining notes are on the crystal's structure and ground state.", "Its volume ends 6% smaller than in the measured structure from which it began. The calculation leaves out thermal and zero-point expansion."]}, "run_times": {"this_property": ["HSE06 single point with band energies, 2 runs (54 atoms): 60 s (9 k-points, bands at 3 k-points) and 70 s (15 k-points, bands at 7 k-points) on 16 vCPUs (Intel Xeon).", "HSE06+SOC single point with band energies (54 atoms, 9 k-points, bands at 3 k-points): 3.5 min on 32 vCPUs (Intel Xeon).", "Together these used 2.4 vCPU-hours."]}}